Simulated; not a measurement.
{"formula": "LiTiVSe4", "space_group": "Cm", "property": "band gap", "method": {"name": "HSE06, without phonons or spin–orbit coupling", "program": "dft", "known_error": "In our tests on 44 magnetic insulators of 3d metals, HSE06 missed the measured gap, mostly an edge of absorption, by 0.7 eV on average, and was usually too wide."}, "notes": ["The least direct gap is taken within one spin.", "HSE06's band edges were sought on its k-mesh, at points where the ground state's bands lie at or near their edges, and where its own levels pointed to a narrower gap. So a place that symmetry doesn't fix is usually taken from those bands, and is only rough.", "HSE06 can open a false gap in a magnetic chalcogenide, pnictide or intermetallic compound of V, Cr, Fe, Co or Ni that is really a metal, or make a real gap far too wide: in one of our tests three times the measured one.", "Coordinates of k are in the reciprocal axes of the conventional cell.", "The remaining notes are on the crystal's structure and ground state.", "r²SCAN can give a metal moments that are too large, or that the real one lacks, and can choose the wrong order."], "caution": "The crystal's structure or ground state is in some doubt; see the notes after the results.", "structure": {"cell": {"a": 13.181, "b": 3.586, "c": 6.237, "beta": 82.46}, "sites": [["Li", "2a", 0, 0, 0], ["Ti", "2a", 0.2483, 0, 0.2746], ["V", "2a", 0.7515, 0, 0.7497], ["Se", "2a", 0.1332, 0, 0.6272], ["Se", "2a", 0.3622, 0, -0.1041], ["Se", "2a", 0.6362, 0, 0.1228], ["Se", "2a", 0.8671, 0, 0.3886]], "relaxed_in": "r²SCAN", "starting_structure": "a calculated one, made by putting other elements into a structure from the Materials Project or the Crystallography Open Database and relaxing it with the learned potential PET-OMat"}, "values": {"band_gap_eV": 0.45, "gap_type": "between opposite spins", "valence_top_at": "near k = (0.07, 0.01, 0)", "conduction_bottom_at": "zone-boundary point k = (1, 0, 0)", "least_direct_gap_eV": 0.56, "least_direct_gap_at": "Γ"}, "ground_state": {"method": "r²SCAN", "program": "dft", "energy_above_hull_meV_per_atom": 8, "band_gap_eV": 0.0, "magnetic_order": "ferromagnetic", "kind_of_order_is_decided_in_this_method": false}, "notes_on_the_results": {"notes": ["The valence top is in the majority spin, and the conduction bottom in the other.", "The remaining notes are on the crystal's structure and ground state.", "The crystal's relaxation moved far from the starting structure.", "Started from a learned potential's guess instead, DFT relaxes the crystal into another form, with space group Cm and 20.57 Å³ per atom, which is 15 meV per atom lower, and which the energy above the hull doesn't count.", "The magnetic order is undecided, since the lowest states are too close to rank with confidence.", "The ground state's bands, in r²SCAN, touch or overlap only slightly, and that functional can close a real gap."]}, "run_times": {"this_property": ["HSE06 single point with band energies, 3 runs (7 atoms, 120 k-points, spin-polarised): from 57 s (bands at 12 k-points) to 4.0 min (bands at 5 k-points) on 16 vCPUs, summing to 7.4 min.", "PBEsol+U single point, 2 runs (7 atoms, 16 k-points, spin-polarised): 8 s each on 4 vCPUs (Intel Xeon).", "PBEsol+U search for the lowest filling of the orbitals (7 atoms, 16 k-points, spin-polarised, light settings): 31 s on 4 vCPUs (Intel Xeon).", "Together these used 2.0 vCPU-hours."]}}